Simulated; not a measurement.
{"formula": "Ba2ZnSi2O7", "space_group": "C2/c", "property": "quasiparticle band gap", "method": {"name": "G₀W₀ from r²SCAN with the DFT code's correction for the incomplete basis and the self-energy's off-diagonal terms, without phonons or spin–orbit coupling, but for the values that name the coupling", "program": "The DFT code, with the basis correction and the off-diagonal terms from", "known_error": "In our tests on 8 compounds of Zn, G₀W₀ from r²SCAN with the basis correction and the self-energy's diagonal alone missed 4 measured band gaps by 0.3 eV on average (by 11% in the median) and by 0.6 at worst, and was too wide in 3 and too narrow in 1. It lay from 0.13 eV below to 1.20 eV above the 4 measured optical gaps, which excitons can lower, and differed from them by 18% in the median. Spin–orbit coupling was included in those tests. This record also has the off-diagonal terms, which usually narrow the gaps of Zn's oxides. With them and with spin–orbit coupling, in 3 compounds of Zn, G₀W₀ from r²SCAN missed 3 measured band gaps by 0.2 eV on average (by 9% in the median) and by 0.3 at worst, and was too wide in 2 and too narrow in 1."}, "notes": ["For the gap with spin–orbit coupling, each band edge is moved as the coupling moves it in r²SCAN.", "Excitons absorb light below this gap: by some tens of meV in a covalent semiconductor, by up to several tenths of an eV in an oxide, and by 1 to 4 eV where molecular ions or separate groups, such as NO₂⁻ or VO₄³⁻, hold them.", "Coordinates of k are in the reciprocal axes of the conventional cell."], "structure": {"cell": {"a": 8.44, "b": 10.74, "c": 8.448, "beta": 111.07}, "sites": [["Ba", "8f", 0.2263, 0.0424, 0.4738], ["Zn", "4e", 0, 0.7416, 0.25], ["Si", "8f", 0.1141, 0.2816, 0.1371], ["O", "4e", 0, 0.3333, 0.25], ["O", "8f", 0.0286, 0.3525, 0.9555], ["O", "8f", 0.1093, 0.1323, 0.1322], ["O", "8f", 0.199, 0.1573, 0.7649]], "relaxed_in": "r²SCAN", "starting_structure": "a measured one from the Crystallography Open Database"}, "values": {"band_gap_eV": 7.05, "gap_type": "indirect", "valence_top_at": "zone-boundary point k = (0, 1, 0)", "conduction_bottom_at": "Γ", "least_direct_gap_eV": 7.21, "least_direct_gap_at": "Γ", "numerical_error_eV": 0.25, "quasiparticle_weight_at_valence_top": 0.79, "quasiparticle_weight_at_conduction_bottom": 0.86, "gap_between_the_same_states_in_r²SCAN_eV": 4.77, "gap_between_the_same_states_with_bare_exchange_eV": null, "band_gap_with_spin_orbit_eV": 7.05, "least_direct_gap_with_spin_orbit_eV": 7.21}, "ground_state": {"method": "r²SCAN", "program": "dft", "energy_above_hull_meV_per_atom": 0, "band_gap_eV": 4.77, "magnetic_order": "none"}, "notes_on_the_results": {"notes": ["On 18 k-points, with the screening and the empty bands cut off at 100 eV, G₀W₀'s gap is an unconverged 6.57 eV between the two states that form the edges with the basis correction, but before the bands mix. Extrapolating the mesh, from 8 and 18 points, changes that by −0.01 eV. The DFT code's own correction for the incomplete basis, taken from two further runs on that finer mesh, one without it and one with it and with the program's own choice of bands and screening cutoff, changes it by +0.58 eV. The self-energy's off-diagonal terms, which let the bands mix, are from one more run on that mesh, and change the gap by −0.09 eV. An edge lies between the mesh's points, where the correction is interpolated. The numerical error is about ±0.25 eV, mostly from the basis. The basis's share of that error isn't measured for this crystal, but is taken as 40% of the correction, and at least 0.25 eV. That of the mixing isn't estimated, and is left out.", "An edge lies at a k-point that only the coarser mesh has, so the gap with bare exchange isn't given.", "Where r²SCAN mixes Zn's filled 3d levels into the valence top, the off-diagonal terms can undo part of that and raise the top, though no second code has checked by how much.", "The weights Z, the gaps between the same states and any remark on the bands' order are for the states before they mix.", "The compact d levels of Zn converge very slowly with the basis in GW, so where they form a band edge, the gap rests on the DFT code's correction for that basis, and may be off by a few tenths of an eV. Its accuracy isn't established for Zn, where the error may be larger.", "Spin–orbit coupling changes r²SCAN's gap by under 0.02 eV.", "The quasiparticle equation is linearised, but for the off-diagonal terms' effect, which is the difference between its roots with and without them. The weights Z are from the runs without the basis correction.", "The DFT code gives the quasiparticle levels and their correction for the basis, and our own scripts extrapolate them in k-points and interpolate them onto a denser mesh of k-points."]}, "run_times": {"this_property": ["G₀W₀@r²SCAN quasiparticle energies with their ground state (24 atoms, 2×2×2 k-mesh, 893 bands, 100 eV screening cutoff): 58 s on 4 vCPUs (AMD EPYC).", "G₀W₀@r²SCAN quasiparticle energies with their ground state (24 atoms, 18 k-points, 893 bands, 100 eV screening cutoff): 24 s on 16 vCPUs (AMD EPYC).", "r²SCAN single point with band energies (24 atoms, 30 k-points, bands at 6 k-points): 15 s on 4 vCPUs (AMD EPYC).", "G₀W₀@r²SCAN quasiparticle energies without the basis correction, with their ground state (24 atoms, 18 k-points, 893 bands, 100 eV screening cutoff): 12 min on 4 vCPUs (Intel Xeon).", "G₀W₀@r²SCAN quasiparticle energies with the basis correction, with their ground state (24 atoms, 18 k-points, 534 bands, 100 eV screening cutoff): 10 min on 4 vCPUs (Intel Xeon).", "G₀W₀@r²SCAN quasiparticle energies with the basis correction and off-diagonal terms, with their ground state (24 atoms, 18 k-points, 534 bands, 100 eV screening cutoff): 2.3 min on 4 vCPUs (Intel Xeon).", "r²SCAN+SOC single point with band energies (24 atoms, 30 k-points, with a search for the band edges over many further k-points): 38 s on 16 vCPUs (AMD EPYC).", "Together these used 2.0 vCPU-hours."]}}